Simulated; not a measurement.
{"formula": "CsCdAuS2", "space_group": "Cmme", "property": "the band gap in LAK, TASK, mTASK or HLE17, semilocal stand-ins for a hybrid", "method": {"name": "a meta-GGA made for gaps, starting from the crystal as relaxed in r²SCAN+rVV10", "program": "VASP 6.6.1", "settings": {"functional": "TASK"}, "run_in": "TASK", "in_general": "Each meta-GGA is self-consistent on the ground state's structure and magnetic order, without spin–orbit coupling. In our tests against measured gaps, mean errors for s–p semiconductors and wide-gap insulators were: TASK +0.1 and −0.5 eV, mTASK +0.4 and +0.5, LAK −0.2 and −2.4, HLE17 −0.3 and −1.7, and r²SCAN −0.6 and −2.5. All were low for oxides with empty d shells, and TASK averaged −0.7 in oxides and fluorides. VASP gives the levels, and our own scripts find the band edges. Any check in GPAW calls Libxc through a wrapper of our own for LAK and HLE17, and makes some of its PAW files afresh."}, "values": {"band_gap_in_TASK_in_eV": 3.55, "excess_of_the_least_direct_gap_over_the_band_gap_in_TASK_in_eV": 0.2}, "structure": {"cell": {"a": 6.532, "b": 13.949, "c": 6.056}, "sites": [["Cs", "4g", 0, 0.25, 0.2713], ["Cd", "4a", 0.25, 0, 0], ["Au", "4d", 0, 0, 0.5], ["S", "8m", 0, 0.1103, 0.7869]], "relaxed_in": "r²SCAN+rVV10", "starting_structure": "a measured one from the Crystallography Open Database"}, "notes_on_the_results": {"notes": ["Band gap in TASK, by VASP, on the structure that r²SCAN+rVV10 gave: 3.55 eV, indirect, from the zone-boundary point k = (0, 1, 0.5) to a point near k = (0, 0, 0.13). The least direct gap is 3.75 eV, at the zone-boundary point k = (0, 0, 0.5). Here k is in the reciprocal axes of the conventional cell.", "Band gap in r²SCAN+rVV10 itself, by our DFT code in the ground state: 2.53 eV, indirect, from the zone-boundary point k = (0, 0, 0.5) to a point near k = (0, 0, 0.11)."]}, "run_times": {"this_calculation": ["VASP, TASK ground state and band-edge search (10 atoms, 36 k-points): 6.3 min on 16 vCPUs (Intel Xeon)."]}}